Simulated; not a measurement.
{"formula": "Rh5PdGa6", "space_group": "Immm", "property": "optical response and colour of a metal", "method": {"name": "r²SCAN", "program": "dft", "known_error": "In our tests on 21 metals, its reflectance near 633 nm missed the measured one by 4 percentage points in the median, but by 19 to 28 in copper, TiN and AuAl₂, and in an earlier test by 38 in VN."}, "notes": ["The spectrum is that of independent particles, without local fields or spin–orbit coupling. The free electrons' damping isn't calculated, but taken as 0.1 eV. The transitions between bands are smeared by 0.1 eV, and their lifetimes, which would smooth peaks and dips, are left out.", "A reflectance is a flat surface's at normal incidence, and the colour is that of its mirror reflection in daylight. They and ε are means over polarisations. The film is free-standing and has that mean ε, and the sunlight is AM1.5G. The sphere is far smaller than the wavelength, and a value for a range is a mean over photon energy. The dip is the lowest clear local minimum from 390 to 750 nm, and its place is only rough.", "The lowest plasmon is taken as the first energy at which ε₁ rises through zero with an ε₂ under 2, or under 5 if that zero is sharp. The strongest peak of energy loss can lie far higher. Over 8 eV ε₁ often grazes zero, so the plasmon can be many eV wide, and another zero could have counted. Its energy hasn't been tested against measurement."], "structure": {"cell": {"a": 4.298, "b": 5.925, "c": 12.918}, "sites": [["Rh", "2a", 0, 0, 0], ["Rh", "4i", 0, 0, 0.333], ["Rh", "4j", 0.5, 0, 0.164], ["Pd", "2d", 0.5, 0, 0.5], ["Ga", "4h", 0, 0.252, 0.5], ["Ga", "8l", 0, 0.2487, 0.1687]], "relaxed_in": "r²SCAN", "starting_structure": "a calculated one from the Alexandria database"}, "values": {"unscreened_plasma_energy_of_free_electrons_eV": 4.82, "least_unscreened_plasma_energy_over_polarisations_eV": 4.59, "polarisation_of_plasmon_and_onset": "along a", "lowest_plasmon_eV": 19.41, "interband_onset_eV": null, "reflectance_percent": {"450 nm": 44, "550 nm": 43, "633 nm": 45, "650 nm": 46}, "permittivity_at_633_nm": {"ε1": 0.88, "ε2": 12}, "dip_in_reflectance": {"wavelength_nm": 580, "reflectance_percent": 42}, "interband_ε2": {"0.5 eV": 53, "0.75 eV": 28, "1 eV": 21, "1.25 eV": 19, "1.5 eV": 17, "2 eV": 12, "3 eV": 11, "5 eV": 5.0}, "colour_CIELAB": {"L*": 72, "a*": -1, "b*": -1, "C*": 1}, "sunlight_absorbed_by_an_opaque_piece_percent": 44, "daylight_through_a_10_nm_film_percent": 33, "width_of_hyperbolic_range_eV": 0.0, "absorption_of_a_small_sphere_in_water_um2_per_um3": {"400 to 700 nm": 18, "700 to 1350 nm": 7.5}, "mean_interband_ε2_from_800_to_2500_nm": 25}, "ground_state": {"method": "r²SCAN", "program": "dft", "energy_above_hull_meV_per_atom": 37, "magnetic_order": "none"}, "notes_on_the_results": {"notes": ["The free electrons' plasma energy is 4.82 eV (5.2 along a, 4.6 along b and 4.7 along c). The plasmon is given for light polarised along a, where the crystal conducts best. That polarisation's ε₁ first rises through zero at 1.97 eV, but with an ε₂ of 11 that is too damped to count as a plasmon. The lowest zero that is sharp, or has little loss, is the plasmon at 19.41 eV.", "Up to 8 eV, the mean ε₂ of the transitions between bands has local peaks of 14 at 2.4 eV, 13 at 6.1 eV and 11 at 6.9 eV. For light polarised along a, the ε₂ of the transitions between bands is already over 1 at 0.3 eV, the lowest energy that is looked at, so no onset is given. A clear window, in which it stays under 1 just above the plasmon, is looked for only where the plasmon lies under 5 eV.", "At 633 nm, by axis, ε is −0.11 + 11i along a, 3.8 + 13i along b and −1.1 + 11i along c. Depending on the polarisation, it reflects 44% along a, 43% along b and 46% along c, a contrast of 3 points.", "Between 0.5 and 5 eV, a small sphere of it in water absorbs with its most prominent peak at 4.32 eV, where its cross-section for each volume is 51 μm² per μm³ and ε is 0.31 + 6.3i for the polarisation that absorbs most. The sphere's plasmon needs ε₁ near −3.5 and a small ε₂.", "From 3.60 eV to 4.24 eV, ε₁ is negative for one polarisation and positive for another, and that is the widest of several such stretches. But to count as hyperbolic it has to be larger in size than ε₂ in both, and no such range is 0.05 eV wide. Within that stretch it comes nearest at 3.88 eV, where ε is 0.60 + 9.0i along a, −0.61 + 9.6i along b and 0.11 + 8.7i along c."]}, "run_times": {"this_property": ["r²SCAN single point with independent-particle optics (12 atoms, 432 k-points, 174 bands, k·p interpolation between the k-points): 4.0 min on 4 vCPUs (Intel Xeon)."]}}